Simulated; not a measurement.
{"formula": "C11H14N4", "space_group": "P-1", "property": "spin–orbit splittings at the band edges", "method": {"name": "r²SCAN with spin–orbit coupling", "program": "dft", "known_error": "In our tests on 11 semiconductors with no atom heavier than tellurium, r²SCAN's split-off energies were typically 5% under the measured ones (in Carrier and Wei, arXiv:cond-mat/0403409), while its gaps are usually too narrow, and its spin splittings have had only one test against measurement (Sakano et al., arXiv:1205.3005)."}, "notes": ["The bands, and so the gap, were made self-consistent with spin–orbit coupling, with no atom moved.", "The crystal has an inversion, which with time reversal keeps every level twofold, so no band's spins are split.", "Coordinates of k are in the reciprocal axes of the conventional cell.", "The remaining notes are on the crystal's structure and ground state.", "In a crystal of molecules, the gap in r²SCAN+rVV10 was typically 35 to 45% narrower than by G₀W₀ in our tests."], "structure": {"cell": {"a": 8.276, "b": 8.406, "c": 8.938, "alpha": 71.22, "beta": 89.4, "gamma": 58.14}, "sites": [["C", "2i", -0.0108, 0.1915, 0.1619], ["C", "2i", 0.198, 0.6745, 0.3862], ["C", "2i", 0.207, 0.9158, 0.4307], ["C", "2i", 0.2196, 0.483, 0.3994], ["C", "2i", 0.2082, 0.2339, 0.9913], ["C", "2i", 0.243, 0.0427, 0.4893], ["C", "2i", 0.2733, 0.7137, 0.5003], ["C", "2i", 0.2855, 0.2216, 0.8508], ["C", "2i", 0.4156, 0.3051, 0.0737], ["C", "2i", 0.4345, 0.2498, 0.8276], ["C", "2i", 0.4979, 0.7055, 0.0591], ["H", "2i", -0.0045, 0.2893, 0.2139], ["H", "2i", 0.017, 0.1684, 0.9335], ["H", "2i", 0.1085, 0.1652, 0.5044], ["H", "2i", 0.1609, 0.763, 0.8636], ["H", "2i", 0.1519, 0.4395, 0.4958], ["H", "2i", 0.1544, 0.4961, 0.287], ["H", "2i", 0.2299, 0.1847, 0.767], ["H", "2i", 0.3045, 0.1106, 0.4029], ["H", "2i", 0.3428, 0.9519, 0.6056], ["H", "2i", 0.3725, 0.3589, 0.4306], ["H", "2i", 0.3635, 0.609, 0.6178], ["H", "2i", 0.3801, 0.6837, 0.0738], ["H", "2i", 0.4629, 0.34, 0.1649], ["H", "2i", 0.5, 0.2366, 0.7228], ["N", "2i", 0.0606, 0.2058, 0.0158], ["N", "2i", 0.0909, 0.8419, 0.2552], ["N", "2i", 0.0977, 0.9868, 0.2844], ["N", "2i", 0.2736, 0.2739, 0.1015]], "relaxed_in": "r²SCAN+rVV10", "starting_structure": "a measured one from the Crystallography Open Database"}, "values": {"r²SCAN_gap_without_the_coupling_eV": 3.57, "r²SCAN_gap_with_the_coupling_eV": 3.57, "valence_top_at": "zone-boundary point k = (0.5, 0.5, 0.5)", "conduction_bottom_at": "zone-boundary point k = (0.5, 0, −0.5)", "valence_spin_splitting_meV": 0, "valence_spin_splitting_coefficient_α_eV_Å": 0, "conduction_spin_splitting_meV": 0, "conduction_spin_splitting_coefficient_α_eV_Å": 0}, "ground_state": {"method": "r²SCAN+rVV10", "program": "dft", "energy_above_hull_meV_per_atom": 170, "magnetic_order": "none"}, "notes_on_the_results": {"notes": ["Without the coupling, neither edge is a threefold level that lies clear of the other bands, so no split-off energy is given.", "The remaining notes are on the crystal's structure and ground state.", "Its volume ends 9% smaller than in the measured structure from which it began. The calculation leaves out thermal and zero-point expansion."]}, "run_times": {"this_property": ["r²SCAN single point, 2 runs (58 atoms): 11 s (3×3×3 k-mesh) and 37 s (90 k-points) on 16 vCPUs (Intel Xeon).", "r²SCAN single point with band energies, 2 runs (58 atoms, 3×3×3 k-mesh): 38 s (bands at 107 k-points) and 43 s (bands at 45 k-points) on 16 vCPUs (Intel Xeon).", "r²SCAN+SOC single point with band energies (58 atoms, 3×3×3 k-mesh, with a search for the band edges over many further k-points): 36 s on 16 vCPUs (Intel Xeon).", "Together these used 44 vCPU-minutes."]}}